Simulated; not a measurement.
{"formula": "Sr2ScNbO6", "space_group": "P2_1/c", "property": "electric field gradients and quadrupole couplings", "method": {"name": "r²SCAN", "program": "dft", "known_error": "In our tests on 74 crystals, 83 quadrupole couplings of various elements lay typically 10% from the measured ones, and within 25% four times in five, though small ones can be far off."}, "notes": ["The gradients are for atoms at rest. Vzz is the tensor's principal value of largest size. A coupling is the size of eQVzz/h, for the isotope's tabulated quadrupole moment Q (Stone, IAEA, INDC(NDS)-0833, 2021). A site's number counts its element's sites in the structure's order.", "The remaining notes are on the crystal's structure and ground state.", "In a wide-gap oxide of Ti, V, Nb, Ta, Mo or W, the gap in r²SCAN is typically 0 to 15% below the measured edge of absorption, by our tests."], "values": {"sites": {"Sr": {"Vzz_1e21_V_per_m2": -3.84, "asymmetry": 0.55, "isotope": "87Sr", "quadrupole_coupling_size_MHz": 28.3, "highest_NQR_line_MHz": 4.61}, "Sc": {"Vzz_1e21_V_per_m2": 0.34, "asymmetry": 0.59, "isotope": "45Sc", "quadrupole_coupling_size_MHz": 1.79, "highest_NQR_line_MHz": 0.369}, "Nb": {"Vzz_1e21_V_per_m2": 0.8, "asymmetry": 0.63, "Vzz_axis": "at 40° to its shortest bond (to O)", "isotope": "93Nb", "quadrupole_coupling_size_MHz": 6.21, "highest_NQR_line_MHz": 1.0}, "O1": {"Vzz_1e21_V_per_m2": 0.56, "asymmetry": 0.56, "isotope": "17O", "quadrupole_coupling_size_MHz": 0.347, "highest_NQR_line_MHz": 0.099}, "O2": {"Vzz_1e21_V_per_m2": 0.65, "asymmetry": 0.3, "isotope": "17O", "quadrupole_coupling_size_MHz": 0.403, "highest_NQR_line_MHz": 0.119}, "O3": {"Vzz_1e21_V_per_m2": 0.64, "asymmetry": 0.48, "isotope": "17O", "quadrupole_coupling_size_MHz": 0.394, "highest_NQR_line_MHz": 0.113}}}, "structure": {"cell": {"a": 5.702, "b": 5.706, "c": 9.861, "beta": 125.27}, "sites": [["Sr", "4e", 0.2541, 0.0212, 0.7499], ["Sc", "2a", 0, 0, 0], ["Nb", "2d", 0.5, 0, 0.5], ["O", "4e", 0.1962, 0.0102, 0.2567], ["O", "4e", 0.2613, 0.7166, 0.0313], ["O", "4e", 0.3163, 0.229, 0.032]], "relaxed_in": "r²SCAN", "starting_structure": "a calculated one from the Materials Project"}, "ground_state": {"method": "r²SCAN", "program": "dft", "energy_above_hull_meV_per_atom": 0, "magnetic_order": "none"}, "notes_on_the_results": {"notes": ["By Löwdin's projections, Nb's d orbitals hold 3.06 electrons, and dxy + dx²−y² − (dxz + dyz)/2 − dz² is +0.01, with z along the axis of Vzz. These counts move charge from anions to cations, so they compare only between sites with like neighbours, and to about 0.03 electron. A positive imbalance makes Vzz more positive, but uneven p orbitals, which aren't counted, often outweigh it."]}, "run_times": {"this_property": ["r²SCAN single point with electric field gradients (20 atoms, 150 k-points): 9 s on 16 vCPUs (AMD EPYC).", "r²SCAN single point (20 atoms, 150 k-points): 19 s on 16 vCPUs (AMD EPYC).", "Together these used 7.5 vCPU-minutes."]}}